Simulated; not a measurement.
{"formula": "ZnSe", "space_group": "P6_3mc", "property": "surface energy and band edges", "of": {"face": "(1 1 -2 0)", "termination": "ZnSe, with ZnSe at 2.00 Å beneath it as cut"}, "method": {"name": "r²SCAN on a slab, with HSE06 for the band edges that are marked so", "program": "dft", "known_error": "In our tests on ten faces, ionisation energies were on average 0.4 eV off in HSE06 and 0.8 in r²SCAN, and up to 1.1 and 1.7 too low (MgO), and seven faces' affinities 0.3 and 0.4 eV off on average, and up to 0.9 and 1.2; the surface energy is untested."}, "notes": ["The cut breaks 8.8 Zn–Se (2.45 Å) bonds per nm², for the two new faces together.", "The slab is bare and stoichiometric. A learned potential (PET-OMat) chose its cut and starting positions, from which r²SCAN relaxed it, with its middle held. A reconstruction may have been missed.", "The remaining notes are on the crystal's structure and ground state.", "A crystal with this formula and space group has been made, but this one began from another, predicted structure, and needn't have the same arrangement of atoms.", "The gap in r²SCAN is typically 20 to 30% too narrow, by our tests."], "values": {"surface_energy_J_per_m2": 0.41, "ionisation_energy_eV": 5.94, "electron_affinity_eV": 4.05, "ionisation_energy_hse06_eV": 6.29, "electron_affinity_hse06_eV": 3.86, "gap_at_face_eV": 1.88, "tensile_surface_stress_averaged_over_directions_N_per_m": 0.2, "outer_atoms_move_out_from_slab_middle_A": {"Zn": -0.49, "Se": 0.15}}, "measured": ["Measured on ZnSe (F-43m): electron affinity 4.09 eV (approximate value).", "Measured on ZnSe (cubic, F-43m): electron affinity 4.09 eV.", "Measured on ZnSe (F-43m): electron affinity 4.09 eV (300 K).", "Measured on ZnSe (F-43m): ionisation energy 6.7 eV (sum of band gap and electron affinity).", "Measured on ZnSe (F-43m): ionisation energy 6.7 eV (approximate).", "Measured on ZnSe (phase not stated): ionisation energy 6.82 eV (photothreshold).", "Measured on ZnSe (F-43m): surface energy 0.6 J/m² ((110) face, fracture energy, fracture experiments)."], "structure": {"cell": {"a": 4.005, "c": 19.65}, "sites": [["Zn", "2a", 0, 0, 0], ["Zn", "2b", "1/3", "2/3", 0.1669], ["Zn", "2b", "1/3", "2/3", 0.8333], ["Se", "2a", 0, 0, 0.1251], ["Se", "2b", "1/3", "2/3", 0.2917], ["Se", "2b", "1/3", "2/3", 0.9581]], "relaxed_in": "r²SCAN", "starting_structure": "a calculated one from the Alexandria database", "slab": {"atoms": 108, "thickness_A": 18.0, "surface_cell": {"a": 6.94, "b": 19.65, "gamma": 90.0}}}, "ground_state": {"method": "r²SCAN", "program": "dft", "energy_above_hull_meV_per_atom": 0, "magnetic_order": "none"}, "run_times": {"this_property": ["The learned potential PET-OMat, first guess at the structure, which DFT may not use (12 atoms): 9 s on 4 vCPUs (Intel Xeon).", "The learned potential PET-OMat, screening and relaxations of candidate slabs, 3 runs (at most 128 atoms): from 49 s (1 face) to 3.9 min (13 faces) on 16 vCPUs (Intel Xeon), summing to 6.3 min.", "r²SCAN relaxation in a fixed cell, 11 runs (cell with vacuum): from 23 s (36 atoms, 4 k-points, 7 steps) to 3.6 min (144 atoms, 2 k-points, 5 steps) on 16 vCPUs, summing to 13 min.", "r²SCAN single point, 13 runs: from 19 s (36 atoms, 10 k-points, cell with vacuum) to 4.2 min (144 atoms, 4 k-points, cell with vacuum) on 16 vCPUs, summing to 19 min.", "r²SCAN single point, 7 runs: from 23 s (12 atoms, 72 k-points) to 2.2 min (36 atoms, 10 k-points, cell with vacuum) on 4 vCPUs (Intel Xeon), summing to 8.0 min.", "r²SCAN single point with band energies, 5 runs (cell with vacuum): from 89 s (60 atoms, 14 k-points, bands at 15 k-points) to 13 min (144 atoms, 4 k-points, bands at 9 k-points) on 16 vCPUs, summing to 29 min.", "r²SCAN single point with band energies, 2 runs (12 atoms, bands at 1 k-point): 13 s (50 k-points) and 16 s (72 k-points) on 4 vCPUs (Intel Xeon).", "HSE06 single point (12 atoms, 72 k-points): 30 s on 16 vCPUs (AMD EPYC).", "HSE06 single point, 5 runs (cell with vacuum): from 99 s (36 atoms, 4 k-points) to 8.2 min (36 atoms, 10 k-points) on 16 vCPUs, summing to 21 min.", "Together these used 24 vCPU-hours.", "These runs were for 5 cuts of its faces together."]}}